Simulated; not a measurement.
{"formula": "Ca6MgAl2", "space_group": "Immm", "property": "relaxed structure and formation energy", "method": {"name": "r²SCAN", "program": "dft", "known_error": "On alloys and other crystals with few anions or none in our tests, it missed measured formation enthalpies by 0.05 eV per atom and volumes by 1.5% on average. Its competing phases and elements may have used any of our builds. Put on one zero, their energies agreed within 0.13 meV per atom in nine of ten, but about one magnetic run in fifty ended in another state."}, "notes": ["A learned potential took the relaxation's first steps, and DFT finished it. No distortion of lower symmetry was looked for, except any that an order of spins or orbitals brings, so the crystal may be unstable against one.", "The hull is built from a list of measured and predicted phases of these elements, in the same method. Most of those were relaxed by a learned potential and then loosely by DFT, which in a few left the potential's cell as it was.", "The states at the Fermi level are averaged over about 0.1 eV.", "A label such as Ca1 counts that element's sites, in the structure's order.", "The formation energy is relative to fcc Ca, hcp Mg and fcc Al.", "Our list of phases has no other structure of this formula, so none was compared."], "caution": "Some of these results are doubtful; see the notes after them.", "structure": {"cell": {"a": 10.064, "b": 10.423, "c": 11.627}, "sites": [["Ca", "8l", 0, 0.3053, 0.3247], ["Ca", "8m", 0.2019, 0, 0.2439], ["Ca", "8n", 0.1878, 0.2811, 0], ["Mg", "2a", 0, 0, 0], ["Mg", "2c", 0.5, 0.5, 0], ["Al", "4e", 0.3557, 0, 0], ["Al", "4j", 0.5, 0, 0.3872]], "relaxed_in": "r²SCAN", "before_relaxation": {"source": "a calculated one from the Alexandria database", "space_group": "Immm", "cell": {"a": 10.042, "b": 10.421, "c": 11.549}, "sites": [["Ca", "8l", 0, 0.3018, 0.3231], ["Ca", "8m", 0.2039, 0, 0.2446], ["Ca", "8n", 0.1886, 0.2793, 0], ["Mg", "2a", 0, 0, 0], ["Mg", "2c", 0.5, 0.5, 0], ["Al", "4e", 0.3587, 0, 0], ["Al", "4j", 0.5, 0, 0.3867]]}}, "values": {"formation_energy_eV_per_atom": -0.128, "energy_above_hull_meV_per_atom": 44, "cohesive_energy_eV_per_atom": 2.51, "band_gap_eV": 0.0, "states_at_fermi_level_per_eV_per_atom": 0.82, "unenhanced_sommerfeld_coefficient_mJ_per_K2_per_mol_of_atoms": 1.94, "density_g_per_cm3": 1.74, "volume_Å3_per_atom": 33.88, "magnetic_order": "ferrimagnetic", "kind_of_order_is_decided_in_this_method": false, "net_moment_μB_per_formula_unit": 0.0, "dimensions_of_bonding": 3, "is_polar": false, "nearest_neighbours_Å": {"Al–Al": 2.62, "Ca–Al": 3.19, "Ca–Mg": 3.49}, "neighbours": {"Ca1": "3 Al (1 at 3.19 and 2 at 3.22 Å), 6 Ca (2 at 3.71, 2 at 3.85 and 2 at 3.89 Å) and 1 Mg at 3.78 Å", "Ca2": "2 Al at 3.23 and 3.43 Å, 2 Mg at 3.49 and 3.60 Å and 9 Ca at 3.71 to 4.08 Å", "Ca3": "3 Al (2 at 3.24 and 1 at 3.38 Å), 2 Mg at 3.49 and 3.88 Å and 7 Ca at 3.78 to 4.08 Å", "Mg1": "8 Ca at 3.49 Å", "Mg2": "12 Ca (4 at 3.60, 4 at 3.78 and 4 at 3.88 Å) [icosahedron]", "Al1 and Al2": "1 Al at 2.62 to 2.91 Å and 8 Ca at 3.19 to 3.43 Å"}, "shortest_distances_of_other_pairs_Å": {"Mg–Al": 3.58}, "lowest_mixture_of_other_formulas": [{"formula": "Ca8Al3", "space_group": "P-1", "share_of_atoms": 0.815, "formation_energy_eV_per_atom": -0.185, "structure_is_from": "the Materials Project"}, {"formula": "CaMg2", "space_group": "P6_3/mmc", "share_of_atoms": 0.167, "formation_energy_eV_per_atom": -0.131, "structure_is_from": "the Materials Project"}, {"formula": "Ca", "share_of_atoms": 0.018}], "energy_above_that_mixture_meV_per_atom": 44}, "notes_on_the_results": {"notes": ["A rougher run with slight opposed spins ended close enough in energy to parallel spins that those may not be the lowest, so the kind of order isn't decided.", "DFT often gives a metal weak moments that the real one lacks, so this one's may not be real."]}, "run_times": {"relaxation_and_ground_state": ["The learned potential PET-MAD, first guess at the structure, which DFT may not use (18 atoms): 19 s on 4 vCPUs (AMD EPYC).", "r²SCAN single point, 2 runs (18 atoms): 17 s (72 k-points, light settings) and 46 s (16 k-points, spin-polarised) on 4 vCPUs (AMD EPYC).", "r²SCAN single point, 11 runs: from 14 s (18 atoms, 192 k-points) to 61 s (18 atoms, 72 k-points, spin-polarised, light settings) on 16 vCPUs (AMD EPYC), summing to 5.3 min.", "r²SCAN relaxation, 2 runs (18 atoms, 72 k-points, 4 steps): 18 s and 20 s (spin-polarised) on 16 vCPUs (AMD EPYC).", "r²SCAN single point with band energies (18 atoms, 192 k-points, bands at 92 k-points, spin-polarised): 1.7 min on 16 vCPUs (AMD EPYC).", "Together these used 2.1 vCPU-hours."]}}